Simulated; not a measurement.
{"formula": "SrSn4Se5", "space_group": "Immm", "property": "relaxed structure and formation energy", "method": {"name": "r²SCAN+rVV10", "program": "dft", "known_error": "On compounds with a large volume per atom in our tests, it missed measured formation enthalpies by 0.06 eV per atom and volumes by 1.7% on average. Its competing phases and elements may have used any of our builds. Put on one zero, their energies agreed within 0.13 meV per atom in nine of ten, but about one magnetic run in fifty ended in another state."}, "notes": ["A learned potential took the relaxation's first steps, and DFT finished it. No distortion of lower symmetry was looked for, except any that an order of spins or orbitals brings, so the crystal may be unstable against one.", "The values with spin–orbit coupling rest on a further run, with no atom moved. All the others leave it out.", "The hull is built from a list of measured and predicted phases of these elements, in the same method. Most of those were relaxed by a learned potential and then loosely by DFT, which in a few left the potential's cell as it was.", "A label such as Sn1 counts that element's sites, in the structure's order.", "The formation energy is relative to fcc Sr (ferromagnetic in r²SCAN+rVV10, unlike the real metal; the moments lower that metal by about 8 meV per Sr atom), grey Sn and trigonal Se.", "Our list of phases has no other structure of this formula, so none was compared."], "caution": "Some of these results are doubtful; see the notes after them.", "structure": {"cell": {"a": 4.279, "b": 6.045, "c": 21.45}, "sites": [["Sr", "2a", 0, 0, 0], ["Sn", "4i", 0, 0, 0.202], ["Sn", "4i", 0, 0, 0.3991], ["Se", "2d", 0.5, 0, 0.5], ["Se", "4j", 0.5, 0, 0.1039], ["Se", "4j", 0.5, 0, 0.3014]], "relaxed_in": "r²SCAN+rVV10", "before_relaxation": {"source": "a calculated one from the Alexandria database", "space_group": "Immm", "cell": {"a": 4.328, "b": 6.102, "c": 21.68}, "sites": [["Sr", "2a", 0, 0, 0], ["Sn", "4i", 0, 0, 0.202], ["Sn", "4i", 0, 0, 0.3993], ["Se", "2d", 0.5, 0, 0.5], ["Se", "4j", 0.5, 0, 0.1033], ["Se", "4j", 0.5, 0, 0.301]]}}, "values": {"formation_energy_eV_per_atom": -0.807, "energy_above_hull_meV_per_atom": 53, "cohesive_energy_eV_per_atom": 3.74, "band_gap_eV": 0.25, "gap_is_direct": false, "least_direct_gap_eV": 0.35, "density_g_per_cm3": 5.73, "volume_Å3_per_atom": 27.74, "magnetic_order": "none", "formation_energy_with_spin_orbit_eV_per_atom": -0.798, "band_gap_with_spin_orbit_eV": 0.21, "least_direct_gap_with_spin_orbit_eV": 0.25, "dimensions_of_bonding": 3, "is_polar": false, "nearest_neighbours_Å": {"Sn–Se": 3.0, "Sr–Se": 3.02}, "neighbours": {"Sr": "6 Se (2 at 3.02 and 4 at 3.09 Å) [SrSe₆ octahedron]", "Sn1": "6 Se (2 at 3.00 and 4 at 3.02 Å) [SnSe₆ octahedron]", "Sn2": "6 Se (2 at 3.00, 2 at 3.02 and 2 at 3.04 Å) [SnSe₆ octahedron]", "Se1": "2 Sr at 3.02 Å and 4 Sn at 3.04 Å", "Se2": "4 Sn (2 at 3.00 and 2 at 3.02 Å) and 2 Sr at 3.09 Å", "Se3": "6 Sn (2 at 3.00 and 4 at 3.02 Å)"}, "lowest_mixture_of_other_formulas": [{"formula": "SnSe", "space_group": "Pnma", "share_of_atoms": 0.8, "formation_energy_eV_per_atom": -0.478, "structure_is_from": "the Materials Project"}, {"formula": "SrSe", "space_group": "Fm-3m", "share_of_atoms": 0.2, "formation_energy_eV_per_atom": -2.388, "structure_is_from": "the Materials Project"}], "energy_above_that_mixture_meV_per_atom": 53}, "notes_on_the_results": {"notes": ["With a gap as narrow as this crystal's, r²SCAN+rVV10 can put the wrong valley lowest, as it does in Ge.", "Through its 6 Se, Sr shares edges with 2 Sr and 10 Sn, and corners with 2 Sr (Sr–Se–Sr 180°) and 4 Sn. Through its 6 Se, Sn1 shares edges with 1 Sr and 11 Sn, and corners with 2 Sr and 4 Sn (Sn–Se–Sn 177 to 179°). Through its 6 Se, Sn2 shares edges with 4 Sr and 8 Sn, and corners with 6 Sn (Sn–Se–Sn 178 to 180°).", "The relaxed crystal is itself among the listed phases, one from Alexandria.", "No moments survive from a start with parallel spins.", "The band gap is indirect, from a point near k = (0, 0.47, 0) to the zone-boundary point k = (0.5, 0.5, 0). The least direct gap lies at a point near k = (0, 0.47, 0). Here k is in the reciprocal axes of the conventional cell.", "Spin–orbit coupling changes the gap by at most a third, and on average narrows the direct gaps by under a third of the least one, so the bands are taken not to be inverted by it.", "In r²SCAN+rVV10, a gap as narrow as this crystal's is often half the real one, or less."]}, "run_times": {"relaxation_and_ground_state": ["The learned potential PET-MAD, first guess at the structure, which DFT may not use (10 atoms): 11 s on 4 vCPUs (Intel Xeon).", "r²SCAN+rVV10 single point, 3 runs (10 atoms): from 11 s (40 k-points) to 19 s (36 k-points, spin-polarised) on 4 vCPUs (AMD EPYC), summing to 45 s.", "r²SCAN+rVV10 relaxation (10 atoms, 60 k-points, 5 steps): 11 s on 16 vCPUs (AMD EPYC).", "r²SCAN+rVV10 single point with band energies, 2 runs (10 atoms, 80 k-points): 8 s (bands at 63 k-points) and 11 s (bands at 89 k-points) on 16 vCPUs (AMD EPYC).", "r²SCAN+rVV10 single point with band energies, 2 runs (10 atoms, 80 k-points): 17 s (bands at 20 k-points) and 21 s (bands at 36 k-points) on 4 vCPUs (AMD EPYC).", "r²SCAN+rVV10+SOC single point with band energies, 2 runs (10 atoms, 40 k-points): 11 s (bands at 11 k-points) and 15 s (with a search for the band edges over many further k-points) on 16 vCPUs (AMD EPYC).", "Together these used 21 vCPU-minutes."]}}